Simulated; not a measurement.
{"formula": "LiRuBr6", "space_group": "C2/m", "property": "Mössbauer parameters", "of": {"nucleus": "99Ru"}, "method": {"name": "r²SCAN+rVV10", "program": "dft", "known_error": "In our tests its isomer shifts missed 11 measured ones by 0.06 mm/s on average, of a range of 1.9."}, "notes": ["The parameters are for atoms at rest. Velocities are for the γ ray of 89.4 keV. The coupling is eQVzz, for the excited level's tabulated quadrupole moment Q of +231 mb (Stone, IAEA, INDC(NDS)-0833, 2021).", "The hyperfine field rests on the calculated magnetic order, leaves out its orbital and dipolar parts, which can be as large, and isn't given as a value. In our tests on two oxides, with parallel spins, it was 0.9 and 2.9 times the measured one.", "The isomer shift is against Ru metal, from the density at the nucleus by a straight line that is fitted to the measured shifts of 11 sites. Four of those are complex ions, which we calculated in salts of our own choice. We haven't compared this nucleus's calculated couplings with measured ones.", "The gradients are those of the magnetic state, whose order, uneven filling of the orbitals or slight distortion can give a site a gradient or an asymmetry that the structure's symmetry forbids.", "The gradient at Ru depends on how its open d shell is filled, which spin–orbit coupling, left out here, can change. In our tests on four salts of Fe with nearly degenerate d orbitals, the splittings were mostly 1.6 to 3 times too large.", "The remaining notes are on the crystal's structure and ground state.", "Without a U, the gap in r²SCAN+rVV10 of a compound with moments on an open d shell can be several times too narrow.", "r²SCAN+rVV10 can choose the wrong magnetic order, or give one to a crystal that really has none."], "caution": "The crystal's structure or ground state is in some doubt; see the notes after the results.", "structure": {"cell": {"a": 6.527, "b": 10.972, "c": 6.409, "beta": 111.87}, "sites": [["Li", "2a", 0, 0, 0], ["Ru", "2d", 0, 0.5, 0.5], ["Br", "4i", 0.2708, 0, 0.7266], ["Br", "8j", 0.2359, 0.339, 0.7446]], "relaxed_in": "r²SCAN+rVV10", "starting_structure": "a calculated one from the Alexandria database"}, "values": {"sites": {"Ru": {"isomer_shift_mm_per_s": -0.33, "quadrupole_coupling_mm_per_s": -0.22, "Vzz_1e21_V_per_m2": -2.85, "asymmetry": 0.56, "Vzz_axis": "towards a neighbouring Br", "contact_hyperfine_field_T": null}}}, "ground_state": {"method": "r²SCAN+rVV10", "program": "dft", "energy_above_hull_meV_per_atom": 43, "magnetic_order": "antiferromagnetic"}, "notes_on_the_results": {"notes": ["At Ru the calculation gives a contact hyperfine field of size 36.7 T.", "By Löwdin's projections, Ru's d orbitals hold 6.61 electrons, and dxy + dx²−y² − (dxz + dyz)/2 − dz² is −0.07, with z along the axis of Vzz. These counts move charge from anions to cations, so they compare only between sites with like neighbours, and to about 0.03 electron. A positive imbalance makes Vzz more positive, but uneven p orbitals, which aren't counted, often outweigh it.", "The remaining notes are on the crystal's structure and ground state.", "The ground state leaves out spin–orbit coupling, which is strong on Ru, and can change or remove the moments, and with them the order and any gap."]}, "run_times": {"this_property": ["r²SCAN+rVV10 single point with electric field gradients (16 atoms, 90 k-points, spin-polarised): 24 s on 16 vCPUs (Intel Xeon).", "r²SCAN+rVV10 single point (16 atoms, 90 k-points, spin-polarised): 29 s on 16 vCPUs (Intel Xeon).", "Together these used 14 vCPU-minutes."]}}